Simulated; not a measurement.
{"formula": "Y2Se3", "space_group": "Fddd", "property": "point defect", "of": {"defect": "F on Se's site", "site": ["Se", "32h", 0.1178, 0.3729, 0.2063]}, "method": {"name": "r²SCAN+rVV10 supercell at one k-point, searched from several starting structures in PBEsol, corrected for its size, and set against HSE06's band edges", "program": "VASP 6.6.1, with our DFT code for the band edges and the permittivity, and pydefect 0.10.1 for the correction"}, "notes": ["Charges from +1 to −1 were calculated, in a supercell of 60 atoms whose images lie 11.5 Å apart. There, at one mean-value k-point, away from Γ, VASP relaxed twelve defect structures with PBEsol, and then, with r²SCAN+rVV10, the best at each charge that the defect held. A relaxation stops, often at its first step in the second functional, once it is predicted to gain under 4 meV more in the first or 8 meV in the second, and that gain is counted. One that runs out of steps may have up to 50 meV left. The size correction (after Kumagai and Oba) uses a static permittivity of 14.3 to 15.1 by axis. Of two sites it is on the one that is lowest at a charge of +1, by 0.02 eV in PBEsol. Its other charges were started only there, and on another site its levels may differ.", "Only the nearest neighbours are listed, so longer bonds may be left out.", "The remaining notes are on the crystal's structure and ground state.", "The gap in r²SCAN+rVV10 is typically 20 to 30% too narrow, by our tests."], "caution": "Some of these results are doubtful; see the notes after them.", "values": {"host_band_gap_eV": 2.07, "stable_charges": [1, 0], "transition_levels": [{"charges": "+1/0", "above_valence_band_eV": 2.05, "below_conduction_band_eV": 0.03, "kind": "shallow donor"}], "formation_energy_with_fermi_level_at_valence_band_top_eV": {"+1": -0.52, "0": 1.53}, "formation_energy_with_fermi_level_in_mid_gap_eV": 0.52, "growth_for_these_energies": {"favours_the_defect": "most", "chemical_potentials_from_elements_at_0_K_eV": {"F": -5.39, "Se": -2.32}, "in_equilibrium_with": ["solid Y₃Se₄ (structure by analogy)", "solid YSeF (structure by analogy)"]}}, "structure": {"origin_choice": 2, "cell": {"a": 8.176, "b": 11.46, "c": 24.404}, "sites": [["Y", "16g", 0.125, 0.125, 0.0409], ["Y", "16g", 0.125, 0.125, 0.3779], ["Se", "16e", 0.368, 0.125, 0.125], ["Se", "32h", 0.1178, 0.3729, 0.2063]], "relaxed_in": "r²SCAN+rVV10", "starting_structure": "a calculated one from the Materials Project"}, "ground_state": {"method": "r²SCAN+rVV10", "program": "our DFT code", "energy_above_hull_meV_per_atom": 0, "magnetic_order": "none"}, "notes_on_the_results": {"notes": ["Aligned by the mean electrostatic potential, HSE06's valence-band top lies 0.26 eV below r²SCAN+rVV10's, and its conduction-band bottom 0.16 eV above r²SCAN+rVV10's, whose gap is 1.65 eV with the supercell's settings. Unless it is said below, a deep level stays put while those edges move, so its depth changes by that edge's shift.", "The level (+1/0) is shallow: no deeper state of its electron was found by a search that began in PBEsol, and a hydrogen-like model with a calculated band mass of 0.46 free-electron masses binds it by roughly 0.028 eV.", "At a charge of +1, it has 3 Y at 2.39 to 2.46 Å, where Se had 4 Y at 2.85 Å (of which 1 Y is now 3.79 Å away), and lies 0.8 Å off the site.", "At a charge of −1 the extra electrons spread widely from each of the search's usual starting structures that settled in PBEsol, whose conduction band lies too low. So four distorted starting structures were relaxed again at a k-point where that band lies 0.25 eV higher. None gave a settled structure with those electrons localised in the gap. A DX centre isn't ruled out.", "F₂ is taken as no richer than at 1000 K and 1 bar, and all else is at 0 K. With the Fermi level less than 0.52 eV above the valence-band top its energy is below zero, so it would form until it had pushed the Fermi level back."], "on_the_method": {"known_error": "Twenty donors' levels were 0.15 eV from measured ones on average, but the seven deeper than 0.1 eV were 0.4 off and the worst 1.4; formation energies were 0.5 eV off for Schottky and Frenkel pairs, nearly all in halides, and a like calculation of neutral oxygen vacancies was 0.8 eV off."}}, "run_times": {"this_property": ["Our DFT code, r²SCAN single point (20 atoms, 25 k-points): 19 s on 4 vCPUs (AMD EPYC).", "Our DFT code, r²SCAN single point (20 atoms, 96 k-points): 13 s on 16 vCPUs (AMD EPYC).", "Our DFT code, r²SCAN single point with band energies (20 atoms, 25 k-points, bands at 33 k-points): 14 s on 16 vCPUs (AMD EPYC).", "Our DFT code, r²SCAN single point with band energies (20 atoms, 25 k-points, bands at 8 k-points): 22 s on 4 vCPUs (AMD EPYC).", "Our DFT code, HSE06 single point with band energies (20 atoms, 25 k-points, bands at 1 k-point): 2.8 min on 32 vCPUs (AMD EPYC).", "Our DFT code, r²SCAN single point with band energies (20 atoms, 32 k-points, bands at 4 k-points): 20 s on 4 vCPUs (AMD EPYC).", "Our DFT code, r²SCAN DFPT Γ-point phonons, permittivity and Born charges with their ground state (20 atoms, 32 k-points, further k-points of its own for the field's response): 2.4 min on 16 vCPUs (AMD EPYC).", "pydefect, finite-size charge corrections, 10 runs: 2 to 3 s each on 4 vCPUs (AMD EPYC), summing to 22 s.", "Its runs, timed or not, include those on the perfect crystal, and any on an element, but not those behind its hull of competing phases."]}}